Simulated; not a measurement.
{"formula": "Ca5AuSn4", "space_group": "P4/mmm", "property": "Mössbauer parameters", "of": {"nucleus": "197Au"}, "method": {"name": "r²SCAN", "program": "dft", "known_error": "Those of linear gold(I) were 11 to 38% too small, and those of square-planar gold(III) up to 1.9 mm/s off, most of all where the measured one is near zero."}, "notes": ["Spin–orbit coupling is left out, which can move the gradients at and beside Au and Sn. In our tests it moved some heavy elements' by next to nothing, and Bi's in Bi₂Se₃ by over half.", "The line was fitted to shifts from −1.47 to +2.45 mm/s, so one outside that range may be further off."], "values": {"sites": {"Au": {"isomer_shift_mm_per_s": null, "quadrupole_splitting_mm_per_s": 1.51, "Vzz_1e21_V_per_m2": 14.2, "asymmetry": 0, "Vzz_axis": "along c"}}}, "structure": {"cell": {"a": 3.535, "c": 21.571}, "sites": [["Ca", "1a", 0, 0, 0], ["Ca", "2g", 0, 0, 0.2087], ["Ca", "2g", 0, 0, 0.4144], ["Au", "1d", 0.5, 0.5, 0.5], ["Sn", "2h", 0.5, 0.5, 0.1044], ["Sn", "2h", 0.5, 0.5, 0.3127]], "relaxed_in": "r²SCAN", "starting_structure": "a calculated one from the Alexandria database"}, "ground_state": {"method": "r²SCAN", "program": "dft", "energy_above_hull_meV_per_atom": 54, "magnetic_order": "none"}, "notes_on_the_results": {"notes": ["The parameters are for atoms at rest. Velocities are for the γ ray of 77.3 keV. The splitting has the sign of eQVzz, for the ground level's tabulated quadrupole moment Q of +547 mb (Stone, IAEA, INDC(NDS)-0833, 2021).", "At Au the isomer shift comes out as +6.76 mm/s.", "By Löwdin's projections in the DFT code, Au's d orbitals hold 9.70 electrons, and dxy + dx²−y² − (dxz + dyz)/2 − dz² is −0.01, with z along the axis of Vzz. These counts move charge from anions to cations, so they compare only between sites with like neighbours, and to about 0.03 electron. A positive imbalance makes Vzz more positive, but uneven p orbitals, which aren't counted, often outweigh it.", "The isomer shift is against a source in Pt, from the density at the nucleus by a straight line that is fitted to the measured shifts of 12 sites. It misses those by nearly a fifth of their range, so the shift isn't given as a value."]}, "run_times": {"this_property": ["r²SCAN single point with electric field gradients (10 atoms, 1,734 k-points): 98 s on 4 vCPUs (Intel Xeon).", "r²SCAN single point with electric field gradients on a coarser k-mesh as a check (10 atoms, 676 k-points): 71 s on 4 vCPUs (Intel Xeon).", "r²SCAN single point (10 atoms, 392 k-points): 35 s on 4 vCPUs (AMD EPYC).", "Together these used 14 vCPU-minutes."]}}